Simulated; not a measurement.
{"film": "amorphous In–Ga–Zn oxide (In:Ga:Zn = 5:1:3)", "defect": "one H in an oxygen vacancy", "method": "Plane-wave PAW DFT in VASP 6.6.1, with the potentials In_d, Ga_d_GW, Zn, O and H, at 450 eV, in a periodic amorphous cell of about 72 metal atoms, made self-consistent at the one k-point (¼, ¼, ¼). Each run begins with a rough one in PBEsol, which in a charged cell gives a BRMIX warning, as it starts from neutral atoms. Every run is a single point at a structure that r²SCAN relaxed in our DFT code, in a cell that a learned potential had quenched. A defect's structure is a minimum from a search about one site. It needn't be the lowest there, nor its charge the stable one. The cell has one defect for about 100 O, and a uniform background cancels any charge. Its O are matched to the perfect film's by the least movement, which also names any vacant site, and a distance from the defect is from the nearest of that site and its H. r²SCAN and LAK are meta-GGAs, and HSE06 is a screened hybrid. A quadrupole coupling, as NMR sees it, is C_Q = eQV_zz/h, where V_zz is the largest principal value in size of the electric field gradient at the nucleus, with the atoms at rest and no spin. η is that tensor's asymmetry, from 0 to 1, and near 1 the sign of C_Q means little. Q is 2.85783 for ²H, −25.58 for ¹⁷O, 772 for ¹¹⁵In, 107 for ⁷¹Ga and 122 for ⁶⁷Zn, in mb (Pyykkö, Mol. Phys. 116, 1328, 2018), the last good to 8%. The cores are frozen, so their polarisation is left out. The atoms described are any H, any hydroxyl's O, the nearest metal to any H on metal and, where electrons are trapped, the nearby metal or pair of metals whose spheres gain most s electrons in r²SCAN. Beside an H, those must also match the metals that hold the electrons in our DFT code. If that leaves no O or no metal, the most changed one is added, which is that within 4 Å whose 1s level the defect moves most, up or down. In, Ga and Zn count as bonded to O within 2.65, 2.35 and 2.5 Å, and to H within 2.45, 2.2 and 2.25, and H to O within 1.3.", "film's_making": "The film is modelled by 6 cubic, periodic and stoichiometric cells of 168 atoms, with no surface and no hydrogen of their own. A learned potential cooled each from a melt, at 10 K/ps from 1,900 to 700 K, at no pressure. 2 more of this film's cells were dropped for beginning to crystallise. r²SCAN relaxed the cells to zero pressure, though a cube keeps a shear stress of about 1 GPa, and aged them: it put a vacancy (neutral, and +2) or a proton at each O, or a hydride beside each metal atom, relaxed, undid that and relaxed again, and kept any form that was over 0.04 eV lower with no O–O or metal–metal bond. A wider search can still find lower ones. A sputtered or ALD film isn't made so, and its structure may differ.", "known_errors": "Against PySCF's r²SCAN with all electrons in 11 small molecules, the gradients at In, Ga and Zn were on average 10 to 12% too small with the usual potentials, and 2 to 4% with semicore ones, which free the next s and p shells. With either they were about 4% too small at O, and 3% too large at H. In four cells of amorphous InGaZnO₄, semicore potentials raised In's by 10%, Ga's by 9% and Zn's by 4%. No value here is corrected for that. In five defects' cells with the usual potentials, a cutoff of 600 eV or four k-points moved an element's in r²SCAN by under 1% on average. No larger cell was tried, and no second code has repeated a film.", "lab_check": "Against seven measured couplings of Zn, Ga and O in crystalline oxides and hydroxides, r²SCAN's median miss was 20%, which misses our bar of 15%, LAK's 20% and HSE06's 18%. r²SCAN's were 20 to 26% too small at three Ga, 43% at the one Zn, and up to 17% too large at three O. With semicore potentials, which we tried afterwards, its median miss was 18%. We found none at In or H, or in a film.", "series": "Quadrupole couplings: single H atoms in oxygen vacancies in amorphous In–Ga–Zn oxide (In:Ga:Zn = 5:1:3)", "cell": {"name": "cell 2, site 151", "atoms_with_no_defect": "In40 Ga8 Zn24 O96", "side_Å": 12.97, "film's_density_g/cm³": 6.31}, "charge": "−1", "hydrogen_is": "H on metal", "metals_about_the_vacant_site_in_the_perfect_film": "GaZn2", "atoms_within_4_Å_of_the_defect_or_described_below,_by_their_numbers_in_this_cell,_xyz_in_Å": "the vacant site: -0.15 -0.60 -0.53; H 167: 0.00 0.00 0.00; Zn 64: 0.86 1.09 -0.89; Zn 67: -1.21 -0.25 1.11; Ga 43: 0.06 -2.56 -1.22; In 8: -2.34 -1.39 -1.67; O 122: 1.79 1.85 0.62; Zn 51: 0.72 1.53 2.17; O 162: 1.24 -2.93 0.34; O 81: -2.32 0.67 -2.15; O 101: -1.02 -1.97 2.03; O 157: 1.71 -0.65 2.48; O 93: 1.48 -2.41 -2.43; O 109: -2.89 0.66 0.99; O 145: -0.88 0.70 2.92; O 104: 2.28 0.57 -2.23; O 136: 0.18 2.31 -2.24; Ga 42: 2.47 -1.74 1.17; Ga 44: 1.83 -0.89 -3.37; O 85: -1.71 3.16 0.37; O 153: 0.35 -0.16 -4.13; O 83: -0.94 -4.07 -1.70; O 73: 3.69 -0.94 0.00; O 133: -3.62 -2.06 0.13; In 36: -3.20 1.96 -0.73; In 29: -1.10 1.35 -3.72; In 17: -0.07 -1.15 3.77; Zn 49: 0.14 -3.69 1.92", "about_this_form": ["Its H is bonded as at charge +1, and metals nearby trap the two further electrons. Except in Ga-rich films with no In, such forms nearly always lie over their site's form at +1 in HSE06, even with the Fermi level at the conduction edge."], "nuclei": [{"nucleus": "²H of atom 167", "is": "an H on metal", "neighbours_(and_how_many_O_each_metal_has)": "Zn at 1.65 Å (3 O), Zn at 1.65 Å (3 O); nearest O at 2.65 and 3.00 Å", "C_Q_MHz": {"r²SCAN": 0.086, "LAK": 0.088, "HSE06": 0.089}, "η": {"r²SCAN": 0.13, "LAK": 0.13, "HSE06": 0.14}}, {"nucleus": "¹⁷O of atom 83", "is": "the most changed O within 4 Å", "neighbours_(and_how_many_O_each_metal_has)": "Ga at 1.87 Å (3 O), In at 2.14 Å (6 O), In at 2.32 Å (5 O)", "from_the_defect_Å": 3.74, "in_the_perfect_film": "Ga at 1.86 Å (4 O), In at 2.14 Å (5 O), In at 2.24 Å (5 O)", "moved_from_there_Å": 1.1, "in_the_perfect_film_in_r²SCAN": {"C_Q_MHz": 4.37, "η": 0.42}, "C_Q_MHz": {"r²SCAN": 2.53, "LAK": 2.39, "HSE06": 2.66}, "η": {"r²SCAN": 0.79, "LAK": 0.75, "HSE06": 0.77}}, {"nucleus": "⁶⁷Zn of atom 64", "is": "the nearest metal to an H on metal", "neighbours": "O at 1.93, 1.94 and 2.02 Å; H at 1.65 Å; nearest metal Zn at 2.99 Å", "from_the_defect_Å": 1.65, "in_the_perfect_film": "O at 1.94, 1.94, 1.96 and 2.04 Å; nearest metal Zn at 2.97 Å", "moved_from_there_Å": 0.15, "in_the_perfect_film_in_r²SCAN": {"C_Q_MHz": 17.9, "η": 0.25}, "C_Q_MHz": {"r²SCAN": -18.5, "LAK": -18.7, "HSE06": -19.1}, "η": {"r²SCAN": 0.53, "LAK": 0.56, "HSE06": 0.55}}, {"nucleus": "¹¹⁵In of atom 8", "is": "a metal with a share of the trapped electrons", "neighbours": "O at 2.12, 2.14 and 2.30 Å; nearest metal Ga at 2.71 Å", "from_the_defect_Å": 2.6, "in_the_perfect_film": "O at 2.06, 2.11, 2.14, 2.30 and 2.53 Å; nearest metal Ga at 3.17 Å", "moved_from_there_Å": 0.27, "s_electrons_gained_in_r²SCAN": 0.15, "in_the_perfect_film_in_r²SCAN": {"C_Q_MHz": 279, "η": 0.44}, "C_Q_MHz": {"r²SCAN": 364, "LAK": 369, "HSE06": 386}, "η": {"r²SCAN": 0.76, "LAK": 0.82, "HSE06": 0.78}}, {"nucleus": "⁷¹Ga of atom 43", "is": "a metal with a share of the trapped electrons", "neighbours": "O at 1.87, 1.87 and 1.98 Å; nearest metal In at 2.71 Å", "from_the_defect_Å": 2.09, "in_the_perfect_film": "O at 1.83, 1.85, 1.86 and 1.90 Å; nearest metal Ga at 3.08 Å", "moved_from_there_Å": 0.51, "s_electrons_gained_in_r²SCAN": 0.08, "in_the_perfect_film_in_r²SCAN": {"C_Q_MHz": 16.6, "η": 0.29}, "C_Q_MHz": {"r²SCAN": 14.5, "LAK": 15.5, "HSE06": 15.1}, "η": {"r²SCAN": 0.93, "LAK": 0.81, "HSE06": 0.94}}], "other_atoms_within_4_Å": {"columns": "the atom (and its neighbours), its distance from the defect in Å, C_Q in MHz in the perfect film in r²SCAN, the same here in r²SCAN, LAK and HSE06, and η here in r²SCAN", "rows": ["Zn 67 (3 O and 1 H, was 4 O) 1.65 29.5 19.0 19.7 19.6 0.64", "O 122 (GaZn2) 2.65 5.11 4.40 4.10 4.54 0.48", "Zn 51 (4 O) 2.75 40.6 38.5 39.4 39.4 0.46", "O 162 (InGa2Zn) 2.84 3.06 3.24 3.14 3.32 0.87", "O 81 (In3) 2.99 6.34 5.53 5.08 5.81 0.10", "O 101 (In2Zn2) 3.00 2.50 2.51 2.35 2.61 0.52", "O 157 (InGaZn2) 3.08 -4.43 -4.53 -4.37 -4.66 0.61", "O 93 (Ga2Zn) 3.09 5.73 5.83 5.46 6.01 0.45", "O 109 (In3Zn) 3.13 2.25 2.52 2.42 2.57 0.34", "O 145 (In2Zn2) 3.13 -3.56 -3.60 -3.49 -3.67 0.94", "O 104 (GaZn3) 3.19 -1.59 -1.49 -1.41 -1.57 0.41", "O 136 (In2Zn2) 3.22 1.83 -1.97 -1.87 -2.12 0.91", "Ga 42 (4 O) 3.24 -12.0 -9.6 -9.7 -10.0 0.80", "Ga 44 (4 O) 3.48 16.8 17.2 17.2 17.7 0.47", "O 85 (In2Ga) 3.61 4.18 4.03 3.73 4.25 0.79", "O 153 (In2Ga) 3.67 -4.55 4.62 4.30 4.85 0.88", "O 73 (Ga2Zn2) 3.80 3.23 3.33 3.21 3.40 0.81", "O 133 (In4) 3.82 -1.59 0.98 0.96 0.97 0.61", "In 36 (6 O) 3.83 124 126 125 133 0.64", "In 29 (5 O) 3.86 -177 -157 -155 -167 0.47", "In 17 (6 O) 3.94 146 144 142 152 0.74", "Zn 49 (5 O) 3.95 19.0 14.3 14.6 14.4 0.04"]}, "run_times": ["r²SCAN ground state, with core levels and field gradients, in VASP, 2 runs (168 atoms): 593 to 682 s each on 16 vCPUs (AMD EPYC, Intel Xeon).", "LAK ground state, with core levels and field gradients, in VASP (168 atoms): 654 s on 16 vCPUs (Intel Xeon).", "HSE06 ground state, with core levels and field gradients, in VASP (168 atoms): 2,921 s on 16 vCPUs (Intel Xeon)."]}